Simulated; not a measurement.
{"formula": "Ag6SiO4(SeO4)", "space_group": "I4_1/amd", "property": "point defect", "of": {"defect": "O vacancy", "site": ["O", "16h", 0, 0.057, 0.4268]}, "method": {"name": "r²SCAN supercell at one k-point, searched from several starting structures in PBEsol, corrected for its size, and set against HSE06's band edges", "program": "VASP 6.6.1, with our DFT code for the band edges and the permittivity, and pydefect 0.10.1 for the correction", "known_error": "Seven anion vacancies' levels were 0.6 eV from measured ones on average; formation energies were 0.5 eV off for Schottky and Frenkel pairs, nearly all in halides, and a like calculation of neutral oxygen vacancies was 0.8 eV off; those tests had no host whose gap r²SCAN closes."}, "notes": ["The remaining notes are on the crystal's structure and ground state.", "r²SCAN puts Cu's and Ag's filled d levels too high, so such a compound's gap is typically 0.8 to 1.5 eV too narrow, and can close."], "caution": "Some of these results are doubtful; see the notes after them.", "values": {"host_band_gap_eV": 0.81, "stable_charges": [0], "further_charges_may_be_stable": true, "transition_levels": [], "formation_energy_with_fermi_level_at_valence_band_top_eV": {"0": 0.19}, "formation_energy_with_fermi_level_in_mid_gap_eV": 0.19, "growth_for_these_energies": {"chemical_potentials_from_elements_at_0_K_eV": {"O": -0.47}, "in_equilibrium_with": ["solid Ag₃O from the Materials Project", "solid SiO₂ from the Materials Project", "solid Ag₂SeO₃ from the Materials Project"]}}, "structure": {"origin_choice": 2, "cell": {"a": 7.024, "c": 18.122}, "sites": [["Ag", "8e", 0, 0.25, 0.111], ["Ag", "16f", 0.2022, 0, 0], ["Si", "4a", 0, 0.75, 0.125], ["Se", "4b", 0, 0.25, 0.375], ["O", "16h", 0, 0.057, 0.4268], ["O", "16h", 0, 0.0577, 0.8231]], "relaxed_in": "r²SCAN", "starting_structure": "a guess, made by putting other elements into another crystal's structure, and relaxing or resizing it with learned potentials"}, "ground_state": {"method": "r²SCAN", "program": "our DFT code", "energy_above_hull_meV_per_atom": 0, "magnetic_order": "none"}, "notes_on_the_results": {"notes": ["Charges from +2 to 0 were calculated, in a supercell of 64 atoms whose images lie 9.9 Å apart. There, at one mean-value k-point, away from Γ, VASP relaxed five defect structures with PBEsol, and then, with r²SCAN, the best at each charge that the defect held. A relaxation stops, often at its first step in the second functional, once it is predicted to gain under 4 meV more in the first or 8 meV in the second, and that gain is counted. One that runs out of steps may have up to 50 meV left. The size correction (after Kumagai and Oba) uses a static permittivity of 8.2 to 9.0 by axis, from our DFT code's perturbation theory with r²SCAN. That functional gives this crystal next to no gap, so the permittivity is a rough one, from a coarse k-mesh that avoids the points of high symmetry. Of two sites it is on the one that is lowest at a charge of +2, by 2.48 eV in PBEsol. Its other charges were started only there, and on another site its levels may differ.", "Aligned by the mean electrostatic potential, HSE06's valence-band top lies 0.68 eV below r²SCAN's, and its conduction-band bottom 0.12 eV above r²SCAN's, whose gap is 0.01 eV with the supercell's settings. Since its bands meet or nearly do, r²SCAN's edges needn't be the same states as HSE06's, so whatever rests on them is rough. Unless it is said below, a deep level stays put while those edges move, so its depth changes by that edge's shift.", "The defect is neutral at every Fermi level, with no level in the gap.", "At a charge of 0, its nearest Se (at first 1.65 Å away) moves about 0.25 Å inwards.", "By these energies the crystal can't form from O₂ at 1000 K and 1 bar (−1.10 eV for O), so the growth that needs the least of that gas is taken, whether or not it is the best.", "No run was made at a negative charge, since the search stops where PBEsol shows no level of the defect's own for more electrons, so such a state isn't ruled out.", "At a charge of +2, the Se that has lost its O may regain a fourth bond by sharing an anion from nearby. Two thirds of such vacancies relaxed to that form in our runs, but no starting structure had it, and this one may have missed it. Of eight that missed it and were repeated in a larger supercell, two reached it there, in zircon-type YVO₄ and ScVO₄, and their energies fell by 1.7 and 1.0 eV. So here the energy at +2 may be too high, and a level too low or missing."]}, "run_times": {"this_property": ["Our DFT code, r²SCAN single point (32 atoms, 32 k-points): 19 s on 4 vCPUs (AMD EPYC).", "Our DFT code, HSE06 single point, 2 runs (32 atoms, 32 k-points): 2.8 to 3.0 min each on 16 vCPUs (AMD EPYC).", "Our DFT code, HSE06 single point with band energies (32 atoms, 32 k-points, bands at 3 k-points): 2.7 min on 32 vCPUs (AMD EPYC).", "Our DFT code, r²SCAN single point with band energies (32 atoms, 75 k-points, bands at 4 k-points): 11 s on 16 vCPUs (AMD EPYC).", "Our DFT code, r²SCAN DFPT permittivity and Born charges with their ground state (32 atoms, 3×3×3 k-mesh): 12 min on 16 vCPUs (AMD EPYC).", "Our DFT code, r²SCAN DFPT Γ-point phonons with their ground state (32 atoms, 3×3×3 k-mesh): 43 min on 16 vCPUs (AMD EPYC).", "pydefect, finite-size charge corrections, 4 runs: 3 s each on 4 vCPUs (AMD EPYC), summing to 12 s.", "Its runs, timed or not, include those on the perfect crystal, and any on an element, but not those behind its hull of competing phases."]}}